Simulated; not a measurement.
{"material": "LiRhGa2", "space_group": "Fm-3m (225)", "method": "Plane-wave PAW DFT in our DFT code, on a perfect, fully ordered crystal, which may really be disordered, or stable only at another pressure or temperature. The main method, r²SCAN, relaxed it at 0 K within its space group, and searched its primitive cell for a lower electronic or magnetic state. Its Fermi surface is in r²SCAN, PBEsol, LAK (the meta-GGA of Lebeda, Aschebrock and Kümmel), HSE06 and r²SCAN with spin–orbit coupling, all from that structure and any moments, with no further search. Spin–orbit coupling is left out unless it's named. The interpolated bands were cut into sheets at a row of energies, for a thermal mean at 295 K, and Chambers's formula was summed over the electrons' semiclassical orbits on them, without magnetic breakdown. Except in any section on phonons, the scattering isn't calculated. Every state is assumed to have either the same mean free path λ or the same relaxation time, whose size then cancels from the weak-field Hall coefficient.", "definitions": "The Hall tensor R is that of E = (R B) × J, and is negative for electrons. Its mean is a third of its trace. The Hall density is 1/|eR|, from that mean, and counts the carriers only for a single round pocket. ρλ is the resistivity times an equal path, and its mean is that of the mean conductivity. The Hall mobility is the size of the mean R over the mean resistivity, so in an anisotropic metal it mixes directions. It's left out where the anisotropy is extreme, or puts it above the mobility for every choice of axes. The ballistic conductance is per area of the named plane. x lies along a, y in the plane of a and b, and z at right angles to both.", "tests": "Our tests, as shares of a Hall tensor's largest component (or of 0.5e-10 m³/C, if that is more), for assumed scattering: in the main method, finer meshes and sheets moved about 4,000 metals' tensors at 0 K by a median 0.3%, about one in 100 by over 10%, and the worst by 56%. Our own sum over the triangles stands in for the orbits where the usual sheets failed, where ρλ differs over tenfold between directions, or where the tensors at 0 and 295 K lie very far apart. In PBEsol, VASP with BoltzTraP2 repeated 131 cells of up to 8 atoms within a median 2.5% for equal paths and 5% for equal times, though a tenth were over about 20% off, and the worst 73%. The finer settings moved the mean transverse magnetoresistance at 100 T nm by a median 0.3% of itself and up to 20%, where it's over 0.001%. HSE06's k-mesh is twice as coarse as the others', and neither it nor the phonons' meshes were tested.", "lab_check": "Our Hall coefficients missed their lab check, which was fixed beforehand for equal paths. In 15 nonmagnetic compounds at room temperature, two of them silicides and none an aluminide, the main method's differed from the measured ones by a median 59%, with one sign wrong, and 5 of 14 elements' signs were wrong too. For equal times the compounds' differed by 57%, with no sign wrong. With the phonons' own scattering they differed by 39%, with no sign wrong, in the 14 that gave a value. Most of the measurements are of films or were read off figures, and three doubtful ones were left out. Other studies of three of our worst misses, which we looked for only afterwards, differ from those used by up to tenfold and lie nearer to ours, so these figures may overstate our errors up to twofold.", "series": ["Crystals in Fm-3m with 2 Ga, 1 Li and 1 X in the primitive cell: Hall coefficients", "Crystals in Fm-3m with 1 Li, 1 Rh and 2 X in the primitive cell: Hall coefficients"], "doubts": ["Some of these results are doubtful; see the notes after them."], "with_the_phonons'_scattering": {"method": "The linearised Boltzmann equation was solved at 295 K, at each functional's own 0 K lattice and without spin–orbit coupling, with harmonic phonons and their couplings from density-functional perturbation theory. It leaves out thermal expansion, anharmonicity, defects and all other scattering. The mean free path is ρλ over the resistivity, averaged over three axes.", "by_method": {"r²SCAN": {"Hall_coefficient_1e-10_m3_C": 0.917, "resistivity_uohm_cm": 16.5, "mean_free_path_nm": 4.96, "Hall_mobility_cm2_V_s": 5.5, "cell_lengths_A": [6.007, 6.007, 6.007]}, "PBEsol": {"Hall_coefficient_1e-10_m3_C": 0.824, "resistivity_uohm_cm": 16.1, "mean_free_path_nm": 4.95, "Hall_mobility_cm2_V_s": 5.1, "cell_lengths_A": [5.988, 5.988, 5.988]}, "RPBE": {"Hall_coefficient_1e-10_m3_C": 0.77, "resistivity_uohm_cm": 21.3, "mean_free_path_nm": 3.8, "Hall_mobility_cm2_V_s": 3.6, "cell_lengths_A": [6.136, 6.136, 6.136]}}, "the_resistivity's_lab_check": "This method missed its lab check. At room temperature the main method differed from the measured phonon-limited resistivities of 10 compounds by a factor of 1.6 on average (7 too low). Studies of one compound can differ by 70%. It differed from 16 less certain values, most of which include defects' resistance, by a factor of 1.9 on average (15 too low)."}, "Hall_coefficient_at_295_K_for_assumed_scattering_1e-10_m3_C": {"r²SCAN": {"equal_mean_free_paths": 0.568, "equal_relaxation_times": 1.01}, "PBEsol": {"equal_mean_free_paths": 0.405, "equal_relaxation_times": 0.978}, "LAK": {"equal_mean_free_paths": 0.643, "equal_relaxation_times": 0.967}, "HSE06": {"equal_mean_free_paths": 0.635, "equal_relaxation_times": 0.928}, "r²SCAN with spin–orbit coupling": {"equal_mean_free_paths": 0.575, "equal_relaxation_times": 0.976}}, "its_mean_for_equal_paths": {"sign": "All 5 methods with a value have it positive, though they share that assumption.", "range_across_methods_1e-10_m3_C": 0.238, "as_percent_of_their_mean_size": 42.0}, "from_that_mean": {"r²SCAN": {"sign": "as of holes", "Hall_density_1e22_per_cm3": 11.0, "Hall_density_per_atom": 1.49, "Hall_mobility_for_each_nm_of_path_cm2_V_s": 0.694}, "PBEsol": {"sign": "as of holes", "Hall_density_1e22_per_cm3": 15.4, "Hall_density_per_atom": 2.09, "Hall_mobility_for_each_nm_of_path_cm2_V_s": 0.508}, "LAK": {"sign": "as of holes", "Hall_density_1e22_per_cm3": 9.7, "Hall_density_per_atom": 1.31, "Hall_mobility_for_each_nm_of_path_cm2_V_s": 0.78}, "HSE06": {"sign": "as of holes", "Hall_density_1e22_per_cm3": 9.83, "Hall_density_per_atom": 1.33, "Hall_mobility_for_each_nm_of_path_cm2_V_s": 0.773}, "r²SCAN with spin–orbit coupling": {"sign": "as of holes", "Hall_density_1e22_per_cm3": 10.8, "Hall_density_per_atom": 1.47, "Hall_mobility_for_each_nm_of_path_cm2_V_s": 0.697}}, "by_band_in_r²SCAN_for_equal_paths": {"about": "The bands near the Fermi level, upwards in energy, but for those with next to no part. Two that a screw axis sticks together on a face of the zone count as one.", "bands": [{"percent_of_the_conductivity": 16.1, "part_of_the_mean_Hall_coefficient_1e-10_m3_C": 0.372}, {"percent_of_the_conductivity": 40.5, "part_of_the_mean_Hall_coefficient_1e-10_m3_C": 0.406}, {"percent_of_the_conductivity": 43.4, "part_of_the_mean_Hall_coefficient_1e-10_m3_C": -0.21}]}, "magnetoresistance": {"about": "The rise of the resistivity in a field, in % and to no finer than 0.001, for equal paths. It depends only on the field times the path. A mean is over fields and currents along x, y and z. These values have no lab check.", "transverse_mean": {"r²SCAN": {"100 T nm": 0.44, "1000 T nm": 15.0}, "PBEsol": {"100 T nm": 0.5, "1000 T nm": 17.0}, "LAK": {"100 T nm": 0.38, "1000 T nm": 14.0}, "HSE06": {"100 T nm": 0.42, "1000 T nm": 14.0}, "r²SCAN with spin–orbit coupling": {"100 T nm": 0.37, "1000 T nm": 14.0}}, "longitudinal_mean": {"r²SCAN": {"100 T nm": 0.27, "1000 T nm": 10.0}, "PBEsol": {"100 T nm": 0.27, "1000 T nm": 10.0}, "LAK": {"100 T nm": 0.24, "1000 T nm": 9.9}, "HSE06": {"100 T nm": 0.24, "1000 T nm": 9.6}, "r²SCAN with spin–orbit coupling": {"100 T nm": 0.23, "1000 T nm": 10.0}}}, "Fermi_surface": {"r²SCAN": {"rho_lambda_1e-16_ohm_m2": 8.19, "mean_speed_1e5_m_s": 9.59, "ballistic_conductance_1e15_S_m2": {"(001)": 0.932, "(110)": 0.891, "(111)": 0.925}}, "PBEsol": {"rho_lambda_1e-16_ohm_m2": 7.98, "mean_speed_1e5_m_s": 8.91, "ballistic_conductance_1e15_S_m2": {"(001)": 0.96, "(110)": 0.914, "(111)": 0.946}}, "LAK": {"rho_lambda_1e-16_ohm_m2": 8.25, "mean_speed_1e5_m_s": 9.76, "ballistic_conductance_1e15_S_m2": {"(001)": 0.918, "(110)": 0.888, "(111)": 0.92}}, "HSE06": {"rho_lambda_1e-16_ohm_m2": 8.21, "mean_speed_1e5_m_s": 11.2, "ballistic_conductance_1e15_S_m2": {"(001)": 0.926, "(110)": 0.889, "(111)": 0.926}}, "r²SCAN with spin–orbit coupling": {"rho_lambda_1e-16_ohm_m2": 8.26, "mean_speed_1e5_m_s": 9.47, "ballistic_conductance_1e15_S_m2": {"(001)": 0.922, "(110)": 0.885, "(111)": 0.919}}}, "at_0_K": {"Hall_coefficient_1e-10_m3_C": {"r²SCAN": {"equal_mean_free_paths": 0.564, "equal_relaxation_times": 1.01}}, "largest_change_of_a_component_with_finer_meshes_and_sheets_in_r²SCAN": {"equal_mean_free_paths": {"1e-10_m3_C": 0.0, "percent_of_the_largest_component": 0.0}, "equal_relaxation_times": {"1e-10_m3_C": 0.0, "percent_of_the_largest_component": 0.0}}}, "copper_calculated_likewise": {"Hall_coefficient_at_295_K_1e-10_m3_C": {"with_the_phonons'_scattering": {"r²SCAN": -0.399, "PBEsol": -0.389, "RPBE": -0.477}, "equal_mean_free_paths": {"r²SCAN": -0.357, "PBEsol": -0.358, "LAK": -0.35, "HSE06": -0.375}, "equal_relaxation_times": {"r²SCAN": -0.452, "PBEsol": -0.453, "LAK": -0.444, "HSE06": -0.472}}, "transverse_magnetoresistance_at_100_T_nm_percent": {"r²SCAN": 0.027, "PBEsol": 0.027, "LAK": 0.027, "HSE06": 0.028}}, "structure_in_r²SCAN": {"conventional_cell": {"lengths_A": [6.0073, 6.0073, 6.0073], "angles_deg": [90.0, 90.0, 90.0]}, "primitive_vectors_A": [[0.0, 3.0036, 3.0036], [3.0036, 0.0, 3.0036], [3.0036, 3.0036, 0.0]], "fractional_sites": [["Li", 0.0, 0.0, 0.0], ["Rh", 0.5, 0.5, 0.5], ["Ga", 0.25, 0.25, 0.25], ["Ga", 0.75, 0.75, 0.75]]}, "notes_on_the_results": {"doubts": ["In HSE06 the program warned of a possible lower state, with a gap or unpaired spins, though true metals can get that warning too. None was searched for."]}, "run_times": ["r²SCAN relaxation of the crystal, with a search for lower electronic states, in our DFT code (4 atoms): 38 s on 32 vCPUs (AMD EPYC).", "r²SCAN Fermi sheets at 295 K, with their orbits in a magnetic field, in our DFT code (4 atoms): 416 s on 16 vCPUs (Intel Xeon).", "r²SCAN Fermi sheets at 0 K, with their orbits in a magnetic field, in our DFT code, 2 runs (4 atoms): 19 to 30 s each on 16 vCPUs (AMD EPYC, Intel Xeon).", "PBEsol Fermi sheets at 295 K, with their orbits in a magnetic field, in our DFT code (4 atoms): 57 s on 16 vCPUs (AMD EPYC).", "LAK Fermi sheets at 295 K, with their orbits in a magnetic field, in our DFT code (4 atoms): 110 s on 16 vCPUs (AMD EPYC).", "HSE06 Fermi sheets at 295 K, with their orbits in a magnetic field, in our DFT code (4 atoms): 60 s on 16 vCPUs (AMD EPYC).", "r²SCAN with spin–orbit coupling Fermi sheets at 295 K, with their orbits in a magnetic field, in our DFT code (4 atoms): 108 s on 16 vCPUs (AMD EPYC 9755).", "r²SCAN phonons and their Hall coefficient, in our DFT code (4 atoms): 587 s on 32 vCPUs (Intel Xeon).", "PBEsol relaxation of the crystal, with a search for lower electronic states, in our DFT code (4 atoms): 71 s on 32 vCPUs (Intel Xeon).", "PBEsol phonons and their Hall coefficient, in our DFT code (4 atoms): 323 s on 32 vCPUs (Intel Xeon).", "RPBE relaxation of the crystal, with a search for lower electronic states, in our DFT code (4 atoms): 25 s on 32 vCPUs (AMD EPYC 9755).", "RPBE phonons and their Hall coefficient, in our DFT code (4 atoms): 368 s on 32 vCPUs (AMD EPYC)."]}